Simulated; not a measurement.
{"formula": "SnS", "space_group": "Pnma", "property": "the elastic constants, and the bulk, shear and Young's moduli, in a hybrid", "method": {"name": "small strains in a hybrid, starting from the crystal as relaxed in PBE0", "program": "dft", "run_in": "PBE0", "as_run": ["The DFT code strained the relaxed crystal in PBE0. Its stresses are corrected for a coarse k-mesh by runs of r²SCAN."], "by_quantity": ["bulk modulus: PBE0, Hill's mean"], "in_general": "The crystal is strained slightly along each independent direction, in the hybrid that relaxed it and its own magnetic order. Each cell's atoms are relaxed on a coarse k-mesh, and r²SCAN's change of stress on a fine one corrects for that, except in a magnetic or correlated insulator, or where a strain nearly closes r²SCAN's gap. The moduli are Hill's means at 0 K. The DFT code relaxes the crystal and each strained cell's atoms, and gives the stresses. Our own scripts combine them and fit the constants."}, "notes": ["The DFT code strained the relaxed crystal in PBE0. Its stresses are corrected for a coarse k-mesh by runs of r²SCAN."], "structure": {"cell": {"a": 11.392, "b": 3.975, "c": 4.466}, "sites": [["Sn", "4c", 0.1225, 0.25, 0.1297], ["S", "4c", 0.3478, 0.25, 0.0134]], "relaxed_in": "PBE0", "starting_structure": "a measured one from the Crystallography Open Database"}, "values": {"bulk_modulus_in_GPa": 25, "shear_modulus_in_GPa": 19, "Young's_modulus_in_GPa": 46}, "notes_on_the_results": {"notes": ["Elastic constants in GPa (atoms relaxed under strains of about 1%, x along a and y in the plane of a and b): C₁₁ = 35.8, C₁₂ = 11.0, C₁₃ = 11.8, C₂₂ = 77.3, C₂₃ = 31.3, C₃₃ = 32.3, C₄₄ = 33.3, C₅₅ = 20.4, C₆₆ = 24.1.", "A polycrystal, by Hill's mean: bulk modulus 25.5 GPa, shear modulus 18.9 GPa, Young's modulus 45.5 GPa, Poisson's ratio 0.20.", "Held at the hybrid's lattice and not its own, and with its atoms relaxed, r²SCAN gives a bulk modulus of 26.7 GPa and a shear modulus of 18.7 GPa."]}, "run_times": {"this_calculation": ["r²SCAN relaxation in a fixed cell for the elastic constants (8 atoms, 100 k-points, 5 steps): 43 s on 4 vCPUs (Intel Xeon).", "r²SCAN relaxation in a fixed cell for the elastic constants, 6 runs (8 atoms, 100 k-points): from 12 s (6 steps) to 36 s (5 steps) on 16 vCPUs, summing to 2.1 min.", "PBE0 relaxation in a fixed cell for the elastic constants, 6 runs (8 atoms, 36 k-points): from 90 s (4 steps) to 4.8 min (5 steps) on 16 vCPUs, summing to 22 min.", "r²SCAN single point for the elastic constants, 12 runs (8 atoms): from 6 s (36 k-points) to 10 s (100 k-points) on 4 vCPUs (Intel Xeon), summing to 92 s.", "Together these used 6.6 vCPU-hours."]}}